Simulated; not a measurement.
{"formula": "Ba2Zn(BO3)2", "space_group": "C2/m", "property": "band gap", "method": {"name": "HSE06, without phonons or spin–orbit coupling, but for the values that name the coupling", "program": "dft", "known_error": "In our tests on crystals other than halides to which it gave 4 to 6 eV, HSE06 missed 14 measured band gaps by 0.4 eV on average, nearly always too narrow, and 28 edges of absorption by as much, either way."}, "caution": "The crystal's structure or ground state is in some doubt; see the notes after the results.", "values": {"band_gap_eV": 5.7, "gap_type": "direct", "valence_top_at": "Γ", "conduction_bottom_at": "Γ", "least_direct_gap_eV": 5.7, "band_gap_with_spin_orbit_eV": 5.69}, "structure": {"cell": {"a": 9.507, "b": 5.258, "c": 6.246, "beta": 117.12}, "sites": [["Ba", "4i", 0.2132, 0, 0.6782], ["Zn", "2a", 0, 0, 0], ["B", "4i", 0.4292, 0, 0.2275], ["O", "4i", 0.2743, 0, 0.1883], ["O", "8j", 0.0084, 0.2721, 0.247]], "relaxed_in": "r²SCAN", "starting_structure": "a calculated one from the Alexandria database"}, "ground_state": {"method": "r²SCAN", "program": "dft", "energy_above_hull_meV_per_atom": 19, "band_gap_eV": 4.52, "magnetic_order": "none"}, "notes_on_the_results": {"notes": ["The gap with spin–orbit coupling is HSE06's, less the 0.01 eV that the coupling takes from the gap in r²SCAN on this structure.", "The remaining notes are on the crystal's structure and ground state.", "The crystal lies 19 meV per atom above another structure of this formula, in space group Pca2_1."]}, "run_times": {"this_property": ["HSE06 single point with band energies (11 atoms, 36 k-points, bands at 3 k-points): 9 s on 16 vCPUs (AMD EPYC).", "r²SCAN+SOC single point with band energies (11 atoms, 72 k-points, with a search for the band edges over many further k-points): 11 s on 16 vCPUs (AMD EPYC).", "Together these used 5.3 vCPU-minutes.", "Of these, the runs added for a study of the band edges with spin–orbit coupling (methods run: r²SCAN+SOC) used 2.9 vCPU-minutes.", "A calculation may also rest on runs that weren't added for it."]}}